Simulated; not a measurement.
{"formula": "Mg2Cd2TeSe3", "space_group": "C2", "property": "point defect", "of": {"defect": "Se on Te's site"}, "method": {"name": "r²SCAN+rVV10 supercell at one k-point, searched from several starting structures in PBEsol, corrected for its size, and set against HSE06's band edges", "program": "VASP 6.6.1, with our DFT code for the band edges and the permittivity, and pydefect 0.10.1 for the correction", "known_error": "This sort of defect wasn't checked systematically, but donors' levels deeper than 0.1 eV were 0.4 eV from measured ones on average, and anion vacancies' 0.6 eV; formation energies were 0.5 eV off for Schottky and Frenkel pairs, nearly all in halides, and a like calculation of neutral oxygen vacancies was 0.8 eV off."}, "notes": ["Charges from +2 to −2 were calculated, in a supercell of 48 atoms whose images lie 11.5 Å apart. There, at one mean-value k-point, away from Γ, VASP relaxed 17 defect structures with PBEsol, and then, with r²SCAN+rVV10, the best at each charge that the defect held. A relaxation stops, often at its first step in the second functional, once it is predicted to gain under 4 meV more in the first or 8 meV in the second, and that gain is counted. One that runs out of steps may have up to 50 meV left. The size correction (after Kumagai and Oba) uses a static permittivity of 8.2 to 8.3 by axis.", "An electron that might trap itself beside it wasn't sought. Only the nearest neighbours are listed, so longer bonds may be left out.", "The remaining notes are on the crystal's structure and ground state.", "The gap in r²SCAN+rVV10 is typically 20 to 30% too narrow, by our tests.", "With spin–orbit coupling a gap in r²SCAN+rVV10 is usually too narrow, so it needn't be nearer the real one than the gap without."], "caution": "Some of these results are doubtful; see the notes after them.", "structure": {"cell": {"a": 13.672, "b": 6.128, "c": 6.129, "beta": 116.44}, "sites": [["Mg", "4c", 0.132, 0, 0.3975], ["Cd", "4c", 0.128, 0.4753, 0.8691], ["Te", "2a", 0, 0.7496, 0], ["Se", "2b", 0, 0.2245, 0.5], ["Se", "4c", 0.25, 0.2359, 0.2595]], "relaxed_in": "r²SCAN+rVV10", "starting_structure": "a calculated one from the Open Quantum Materials Database"}, "values": {"host_band_gap_eV": 2.38, "stable_charges": [0], "transition_levels": [], "formation_energy_with_fermi_level_at_valence_band_top_eV": {"+2": 0.75, "0": -0.23}, "formation_energy_with_fermi_level_in_mid_gap_eV": -0.23, "growth_for_these_energies": {"favours_the_defect": "most", "chemical_potentials_from_elements_at_0_K_eV": {"Se": -0.42, "Te": 0.0}, "in_equilibrium_with": ["the phases into which the crystal would decompose, in its place", "solid CdSe from the Materials Project", "solid CdTe from the Materials Project"]}}, "ground_state": {"method": "r²SCAN+rVV10", "program": "our DFT code", "energy_above_hull_meV_per_atom": 49, "magnetic_order": "none"}, "notes_on_the_results": {"notes": ["Its formation energy is below zero at every Fermi level, so either the crystal takes up this defect in bulk, or a competing phase that would limit it isn't listed.", "Aligned by the mean electrostatic potential, HSE06's valence-band top lies 0.28 eV below r²SCAN+rVV10's, and its conduction-band bottom 0.14 eV above r²SCAN+rVV10's, whose gap is 1.96 eV with the supercell's settings. These values leave out spin–orbit coupling, which narrows the ground state's gap by 0.15 eV. Unless it is said below, a deep level stays put while those edges move, so its depth changes by that edge's shift.", "The defect is neutral at every Fermi level, with no level in the gap. No positive state was found to be stable in the gap (though the crossing (+2/0) lies only 0.49 eV inside the valence band).", "At a charge of 0, it has 2 Mg at 2.58 Å and 2 Cd at 2.67 Å, where Te had 2 Mg at 2.76 Å and 2 Cd at 2.79 Å.", "These energies put the crystal 49 meV per atom above its competing phases of other formulas, so it is taken as level with them, which narrows the chemical potentials' range or fixes them."]}, "run_times": {"this_property": ["Our DFT code, r²SCAN single point, 2 runs (8 atoms): 8 s (36 k-points) and 30 s (200 k-points) on 4 vCPUs.", "Our DFT code, r²SCAN single point with band energies (8 atoms, 36 k-points, bands at 106 k-points): 9 s on 16 vCPUs (AMD EPYC).", "Our DFT code, r²SCAN single point with band energies, 2 runs (8 atoms): 8 s (75 k-points, bands at 4 k-points) and 13 s (36 k-points, bands at 5 k-points) on 4 vCPUs.", "Our DFT code, HSE06 single point (8 atoms, 48 k-points): 44 s on 16 vCPUs (AMD EPYC).", "Our DFT code, r²SCAN DFPT Γ-point phonons, permittivity and Born charges with their ground state (8 atoms, 72 k-points, 7×7×7 k-mesh for the density and further k-points of its own for the field's response): 2.6 min on 16 vCPUs (AMD EPYC).", "pydefect, finite-size charge corrections, 16 runs: 2 to 3 s each on 4 vCPUs (AMD EPYC), summing to 47 s.", "Its runs, timed or not, include those on the perfect crystal, and any on an element, but not those behind its hull of competing phases."]}}